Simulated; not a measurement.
{"formula": "Ba3GaSn2O9", "space_group": "P-3m1", "property": "magnetocrystalline anisotropy and orbital moments", "method": {"name": "r²SCAN with spin–orbit coupling, by second variation with a local stand-in for r²SCAN's exchange–correlation kernel in the spins' response", "program": "dft", "known_error": "On 20 ferromagnetic metals in our tests, given their measured structures and orders, it had the measured easy direction for 15 and the anisotropy constant within a factor of two for 10, but another order can reverse its sign."}, "notes": ["These values belong to the calculated collinear order, which may well not be the real one, and another order would have others.", "The finest k-mesh has 1,944 points, with 119 empty bands and a smearing of 0.1 eV.", "An element's sites are numbered as they come in the structure.", "The remaining notes are on the crystal's structure and ground state.", "r²SCAN can give a metal moments that are too large, or that the real one lacks, and can choose the wrong order."], "caution": "The crystal's structure or ground state is in some doubt; see the notes after the results.", "structure": {"cell": {"a": 5.784, "c": 7.102}, "sites": [["Ba", "1a", 0, 0, 0], ["Ba", "2d", "1/3", "2/3", 0.3375], ["Ga", "1b", 0, 0, 0.5], ["Sn", "2d", "1/3", "2/3", 0.8294], ["O", "3e", 0.5, 0, 0], ["O", "6i", 0.1639, 0.8361, 0.6633]], "relaxed_in": "r²SCAN", "starting_structure": "a calculated one from the Alexandria database"}, "values": {"anisotropy_constant_MJ_per_m3": null}, "ground_state": {"method": "r²SCAN", "program": "dft", "energy_above_hull_meV_per_atom": 78, "magnetic_order": "ferromagnetic", "kind_of_order_is_decided_in_this_method": false}, "notes_on_the_results": {"notes": ["None of the figures below is given as a value, since it is an oxide or a halide that comes out as a metal, which is often false and then spoils the anisotropy.", "Spin–orbit coupling is added to the collinear state by second variation. In r²SCAN the spin moments within atomic spheres are O1 0.05, O2 0.14 μB. The net spin moment gives μ₀M = 0.06 T.", "The easy axis comes out as c. Spins at right angles to it, along a, cost 0.0249 meV per magnetic atom more, so K = 0.116 MJ/m³, to within about 0.034 from the k-points and their smearing.", "Orbital moments within atomic spheres, in second variation, with the spins along c and then along a, and positive where parallel to the atom's spin: O2 0.004 and 0.002 μB.", "The remaining notes are on the crystal's structure and ground state.", "The magnetic order is undecided, since a rougher run with opposed spins, which are slight within the atomic spheres, ended near or below parallel spins and wasn't followed up.", "The ground state's Fermi level lies about 0.2 eV below a gap of about 1.9 eV, with 1 hole between them for every 15 atoms. The crystal's carriers and moments are those of holes in its anions' p bands. A functional without exact exchange spreads such holes too far, and so can a hybrid on the same symmetric structure. A real crystal would probably trap them, on single anions or in bonds between two, and not be a magnetic metal."]}, "run_times": {"this_property": ["r²SCAN single point with force-theorem magnetic anisotropy, 2 runs (15 atoms, 243 k-points, spin-polarised): 35 s and 1.7 min (1,944-point k-mesh for the non-self-consistent bands) on 16 vCPUs (AMD EPYC).", "pymatgen, Ewald sums of magnetic dipoles: 1 s on 4 vCPUs (Intel Xeon).", "Together these used 37 vCPU-minutes."]}}